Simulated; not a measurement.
{"formula": "C7H20Cl3CoN4O5", "space_group": "Pc", "property": "effective masses", "method": {"name": "r²SCAN+rVV10 without spin–orbit coupling or phonons, as the bare bands' conductivity masses, averaged over each edge's carriers at 300 K", "program": "The DFT code and BoltzTraP2 26.3.1"}, "notes": ["A carrier's mass is the harmonic mean over directions.", "The distance to the next band is the least at one k-point, among the states within 0.1 eV of the edge.", "A density-of-states mass gives the effective density of states at 300 K, and can lie under the conductivity mass where a band isn't parabolic.", "Values are capped at 50 mₑ. A heavier mass is only rough, and the interpolation's noise can make it far too light.", "Coordinates of k are in the reciprocal axes of the conventional cell.", "The remaining notes are on the crystal's structure and ground state.", "In a crystal of molecules, the gap in r²SCAN+rVV10 was typically 35 to 45% narrower than by G₀W₀ in our tests."], "caution": "Some of these results are doubtful; see the notes after them.", "values": {"electron_mass_mₑ": 10, "electron_masses_by_direction_mₑ": {"at 5° from a": 4.4, "along b": 30, "at 5° from the normal to the ab plane": 39}, "electron_density_of_states_mass_mₑ": 9.0, "effective_density_of_conduction_states_at_300_K_per_cm3": 6.8e+20, "conduction_bottom_at": "zone-boundary point k = (0.5, 0.5, 0)", "distance_to_the_next_conduction_band_eV": 0.0, "hole_mass_mₑ": 9.8, "hole_masses_by_direction_mₑ": {"along a": 3.3, "normal to the ab plane": "over 50", "along b": "over 50"}, "hole_density_of_states_mass_mₑ": 14, "effective_density_of_valence_states_at_300_K_per_cm3": 1.3e+21, "valence_top_at": "zone-boundary point k = (0.5, 0.5, −0.5)", "distance_to_the_next_valence_band_eV": 0.0}, "structure": {"cell": {"a": 6.367, "b": 11.136, "c": 10.714, "beta": 113.43}, "sites": [["N", "2a", 0, 0.0987, 0], ["N", "2a", 0.1625, 0.2885, 0.9116], ["N", "2a", 0.3628, 0.1216, 0.2624], ["N", "2a", 0.5265, 0.3116, 0.1747], ["H", "2a", 0.0477, 0.0109, 0.0201], ["H", "2a", 0.0627, 0.4601, 0.9487], ["H", "2a", 0.1293, 0.4486, 0.8029], ["H", "2a", 0.2694, 0.254, 0.8701], ["H", "2a", 0.2623, 0.1432, 0.3135], ["H", "2a", 0.3544, 0.0307, 0.249], ["H", "2a", 0.389, 0.4816, 0.182], ["H", "2a", 0.4169, 0.4379, 0.4797], ["H", "2a", 0.5077, 0.3407, 0.3621], ["H", "2a", 0.6488, 0.1372, 0.4524], ["H", "2a", 0.644, 0.2769, 0.1414], ["H", "2a", 0.6732, 0.4828, 0.1942], ["H", "2a", 0.7207, 0.4091, 0.0001], ["H", "2a", 0.7132, 0.1099, 0.3078], ["H", "2a", 0.7289, 0.0887, 0.802], ["H", "2a", 0.792, 0.3242, 0.3728], ["H", "2a", 0.807, 0.3008, 0.8529], ["H", "2a", 0.8746, 0.1157, 0.0345], ["H", "2a", 0.8912, 0.2667, 0.7183], ["H", "2a", 1.0107, 0.0638, 0.8109], ["Co", "2a", 0.26, 0.2067, 0.0883], ["C", "2a", 0.1799, 0.4204, 0.9088], ["C", "2a", 0.4202, 0.4644, 0.9907], ["C", "2a", 0.5047, 0.4407, 0.142], ["C", "2a", 0.6017, 0.1584, 0.3452], ["C", "2a", 0.6167, 0.2911, 0.3236], ["C", "2a", 0.9073, 0.1172, 0.8504], ["C", "2a", 0.927, 0.2489, 0.8249], ["O", "2a", 0.1131, 0.1584, 0.4548], ["O", "2a", 0.1289, 0.3313, 0.5875], ["O", "2a", 0.2609, 0.1444, 0.6948], ["O", "2a", 0.4706, 0.2472, 0.5876], ["O", "2a", 0.5642, 0.4108, 0.9325], ["Cl", "2a", 0.0414, 0.3258, 0.1589], ["Cl", "2a", 0.2448, 0.2213, 0.5811], ["Cl", "2a", 0.4835, 0.0825, 0.0269]], "relaxed_in": "r²SCAN+rVV10", "starting_structure": "a measured one from the Crystallography Open Database"}, "ground_state": {"method": "r²SCAN+rVV10", "program": "dft", "energy_above_hull_meV_per_atom": 350, "magnetic_order": "none"}, "notes_on_the_results": {"notes": ["The valence band comes within 0.02 eV of its top at the zone-boundary point k = (0.5, 0.5, 0) too.", "Holes, whose edge lies at the zone-boundary point k = (0.5, 0.5, −0.5): 3.32 mₑ along a, 290 normal to the ab plane and 3200 along b, with a harmonic mean of 9.85. Their band comes within 0.02 eV of that edge at the zone-boundary point k = (0.5, 0.5, 0), where the gap counts as direct. Their density-of-states mass, with all bands and valleys, is 13.8 mₑ. Two bands meet at the edge, to within 5 meV.", "The gap of these bands, 2.45 eV, is well under HSE06's with spin–orbit coupling, 4.47, so their edges may be other states than the real ones, or have other shapes."], "on_the_method": {"known_error": "We have no test on crystals of molecules or on bands as narrow as its electrons' and holes', whose masses depend strongly on the functional, and whose real carriers often hop as small polarons."}}, "run_times": {"this_property": ["r²SCAN+rVV10 single point with band energies, 6 runs (80 atoms, 12 k-points): from 8 s (bands at 1 k-point) to 6.5 min (bands at 320 k-points) on 16 vCPUs, summing to 17 min.", "BoltzTraP2, band interpolation and Boltzmann transport (80 atoms, 8 bands, 187 irreducible k-points): 3 s on 4 vCPUs (AMD EPYC).", "Together these used 4.4 vCPU-hours."]}}